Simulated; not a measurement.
{"formula": "TiPt2Zn3", "space_group": "C2/m", "property": "plasma frequency and Fermi velocity", "method": {"name": "r²SCAN", "program": "The DFT code and BoltzTraP2 26.3.1", "known_error": "In our tests on 28 metals, its plasma frequencies missed the measured ones by 13% in the median and were mostly too high, most of all in the magnets Fe and FeSn, at 1.7 and 2.6 times the measured."}, "notes": ["BoltzTraP2 interpolated the bands from 908 irreducible k-points. The sums over the Fermi surface are at 300 K, without spin–orbit coupling. The plasma frequency is Drude's, unscreened. All electrons are taken to have one mean free path λ, which isn't calculated. Correlations that make electrons heavier are left out."], "structure": {"cell": {"a": 14.107, "b": 3.737, "c": 7.937, "beta": 123.81}, "sites": [["Ti", "4i", 0.0945, 0, 0.2174], ["Pt", "4i", 0.2406, 0, 0.6256], ["Pt", "4i", 0.4222, 0, 0.0553], ["Zn", "4i", 0.0798, 0, 0.7051], ["Zn", "4i", 0.2512, 0, 0.1206], ["Zn", "4i", 0.4162, 0, 0.5417]], "relaxed_in": "r²SCAN", "starting_structure": "a calculated one from the Alexandria database"}, "values": {"plasma_frequency_eV": 3.07, "rms_fermi_velocity_1e5_m_per_s": 4.31, "resistivity_times_mean_free_path_1e-16_ohm_m2": 23.6, "lowest_plasma_frequency_eV": 1.8, "highest_plasma_frequency_eV": 4.24, "resistivity_times_mean_free_path_along_best_axis_1e-16_ohm_m2": 13.3, "resistivity_times_mean_free_path_along_worst_axis_1e-16_ohm_m2": 59.2}, "ground_state": {"method": "r²SCAN", "program": "dft", "energy_above_hull_meV_per_atom": 36, "magnetic_order": "none"}, "notes_on_the_results": {"notes": ["The plasma frequency is 4.24 eV along b, 2.65 at 10° from the normal to the bc plane and 1.80 at 10° from c, with a root mean square of 3.07. On their own k-mesh, these sums have 0.28 states per eV and atom at the Fermi level.", "The resistivity times λ is 13.3 × 10⁻¹⁶ Ω m² along b, 28.5 at 9° from the normal to the bc plane and 59.2 at 9° from c, with a harmonic mean of 23.6."]}, "run_times": {"this_property": ["r²SCAN single point with band energies, 5 runs (12 atoms, 288 k-points): from 13 s (bands at 119 k-points) to 34 s (bands at 908 k-points) on 16 vCPUs (AMD EPYC), summing to 1.9 min.", "BoltzTraP2, band interpolation and Boltzmann transport, 3 runs (12 atoms, 6 bands): from 3 s (119 irreducible k-points) to 5 s (908 irreducible k-points) on 4 vCPUs (AMD EPYC), summing to 11 s.", "Together these used 32 vCPU-minutes."]}}